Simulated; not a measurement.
{"guest": "S", "face": "NiSi(010)", "about": "S in place of Si, from the face inwards. That bears on whether it gathers at the face of a growing film of NiSi, or is buried in it. The face was cut from the crystal with a = 5.16, b = 3.36, c = 5.60 Å, with Ni and Si outermost.", "method": "Plane-wave PAW DFT in VASP 6.6.1, with its usual datasets at 450 eV. rev-vdW-DF2 made the structures, from the proposals of the learned potential PET-MAD. RPBE, BEEF-vdW and r²SCAN+rVV10 are single points on those, with all lengths scaled to each one's own lattice. The face is an ideal one, in a small cell with no other defect, and energies are electronic unless they say otherwise. The slab is Ni28Si28, 10.0 Å thick with its lowest 16 atoms held, in a cell of 0.58 nm² by 23.6 Å. Its k-mesh is 3×3 for structures and 5×5 for energies, which are extrapolated from a Gaussian smearing of 0.2 eV, and have a dipole correction. The slab's runs have no spin, and each state was tested for a magnet from one start in rev-vdW-DF2. Against rev-vdW-DF2's, lengths are +1.0% in RPBE, +0.5% in BEEF-vdW, -0.8% in r²SCAN+rVV10. The guest is counted from H2S less H2, in the gas, and the atom that it replaces from solid Si, which needn't be in equilibrium with this compound.", "search": "One Si atom was replaced in each of 4 of its planes. At each site, PET-MAD relaxed 32 starts up to 1.5 Å off the site, and DFT the lowest one or two that stayed within 2.4 Å of it and left the other atoms on theirs. Any structure in which whole planes of the film had slid was set aside, even if lower, since these values are for the unfaulted film. The guest may be lower between the atoms, on top of the face, or where a neighbour has filled the site, none of which is sought here, and nor is any barrier.", "known_errors": ["Our check against measurements, mostly quoted ones, had only lone atoms in pure metals, with no halogen and only two on a lattice site. It added the interstitials' zero-point energies. For the deepest H's energy against the enthalpy of solution in the bulk, in 14 cases (H), rev-vdW-DF2 was off by a mean 0.11 eV (24% of their mean size), and by 21% in the changes between them, which met our mark. The first figure is 42% in RPBE, 52% in BEEF-vdW and 23% in r²SCAN+rVV10. For the face's state against the deepest, beside the enthalpy of segregation, in 15 cases (C, S, Si and H), rev-vdW-DF2 was off by a mean 0.29 eV (23% of their mean size), and by 56% in the changes between them, which missed our mark. The first figure is 25% in RPBE, 25% in BEEF-vdW and 30% in r²SCAN+rVV10. Those on a lattice site were off by 0.70 eV (50%) and 0.75 eV (79%), against measurements that we had marked beforehand as weak.", "In random samples, the differences between a case's states and tops moved by a mean 0.01 eV (1% of their mean size) and at most 0.10 eV, in 174 cases, with two more k-points each way in rev-vdW-DF2. Lone atoms' formation energies then moved by a mean 0.01 eV (1% of their mean size) and at most 0.14 eV, in 171 cases. The Bader charges' grid wasn't tested.", "Our DFT code, a second code with its own datasets, differed on the energies between states and tops by a mean 0.02 eV (1% of their mean size) and at most 0.14 eV, in 122 cases, and in r²SCAN+rVV10 by a mean 0.02 eV (1% of their mean size) and at most 0.15 eV, in 122 cases. It didn't repeat the formation energies.", "On lattice sites, a larger slab moved those differences in rev-vdW-DF2 by a mean 0.11 eV (13% of their mean size) and at most 0.53 eV, in 18 cases, and the formation energies by a mean 0.09 eV (5% of their mean size) and at most 0.59 eV, in 20 cases.", "Between the atoms, a larger slab moved those differences in rev-vdW-DF2 by a mean 0.08 eV (4% of their mean size) and at most 0.37 eV, in 9 cases, and the formation energies by a mean 0.05 eV (4% of their mean size) and at most 0.20 eV, in 9 cases.", "With three times the starts, on the same potential, 1 of 119 states and 1 of 15 tops were new or over 0.05 eV lower."], "sites": [{"site_under_the_outermost_atoms_Å": 0.0, "the_guest_lies": "in the site", "formation_energy_eV": {"rev-vdW-DF2": -0.84, "RPBE": -0.35, "BEEF-vdW": -0.7, "r²SCAN+rVV10": -0.84, "range": "0.49 eV, 72% of their mean size", "signs": "agree"}, "energy_over_that_at_5.0_Å_eV": {"rev-vdW-DF2": -1.65, "RPBE": -1.79, "BEEF-vdW": -1.78, "r²SCAN+rVV10": -1.84, "range": "0.19 eV, 11% of their mean size", "signs": "agree"}, "in_rev-vdW-DF2": {"move_off_the_site_Å": 0.24, "height_over_the_clean_face's_outermost_atoms_Å": 0.22, "nearest_neighbours_Å": {"Ni": [2.17, 2.22, 2.44, 2.49]}, "bader_charge_e": -0.53, "largest_move_of_a_film_atom_Å": 0.13, "it_and_its_neighbours_Å": "S 0.00 0.00 0.22; Ni -2.13 -0.28 -0.13; Ni -0.90 1.98 -0.19; Ni 1.68 -0.17 -1.54; Ni -0.48 -1.65 -1.58"}}, {"site_under_the_outermost_atoms_Å": 1.6, "the_guest_lies": "in the site", "formation_energy_eV": {"rev-vdW-DF2": 0.63, "RPBE": 1.28, "BEEF-vdW": 0.92, "r²SCAN+rVV10": 0.81, "range": "0.65 eV, 71% of their mean size", "signs": "agree"}, "energy_over_that_at_5.0_Å_eV": {"rev-vdW-DF2": -0.18, "RPBE": -0.15, "BEEF-vdW": -0.15, "r²SCAN+rVV10": -0.19, "range": "0.04 eV, 24% of their mean size", "signs": "agree"}, "in_rev-vdW-DF2": {"move_off_the_site_Å": 0.08, "height_over_the_clean_face's_outermost_atoms_Å": -1.57, "nearest_neighbours_Å": {"Ni": [2.18, 2.2, 2.22, 2.3, 2.37, 2.43]}, "bader_charge_e": -0.54, "largest_move_of_a_film_atom_Å": 0.13, "it_and_its_neighbours_Å": "S 0.00 0.00 -1.57; Ni 0.28 -1.62 -0.13; Ni 1.53 0.70 -0.16; Ni 0.00 2.22 -1.63; Ni -2.18 0.75 -1.65; Ni 0.28 -1.63 -3.26; Ni 1.54 0.70 -3.31"}}, {"site_under_the_outermost_atoms_Å": 3.3, "the_guest_lies": "in the site", "formation_energy_eV": {"rev-vdW-DF2": 0.85, "RPBE": 1.47, "BEEF-vdW": 1.11, "r²SCAN+rVV10": 1.04, "range": "0.62 eV, 55% of their mean size", "signs": "agree"}, "energy_over_that_at_5.0_Å_eV": {"rev-vdW-DF2": 0.03, "RPBE": 0.04, "BEEF-vdW": 0.03, "r²SCAN+rVV10": 0.04, "range": "0.01 eV, of values near zero", "signs": "too near zero to tell"}, "in_rev-vdW-DF2": {"move_off_the_site_Å": 0.07, "height_over_the_clean_face's_outermost_atoms_Å": -3.3, "nearest_neighbours_Å": {"Ni": [2.21, 2.31, 2.33, 2.35, 2.35, 2.37]}, "bader_charge_e": -0.54, "largest_move_of_a_film_atom_Å": 0.09, "it_and_its_neighbours_Å": "S 0.00 0.00 -3.30; Ni -2.20 -0.18 -3.31; Ni 1.63 -0.13 -1.66; Ni -0.93 2.14 -3.31; Ni 1.66 -0.12 -4.95; Ni -0.56 -1.57 -4.97; Ni -0.55 -1.57 -1.60"}}, {"site_under_the_outermost_atoms_Å": 5.0, "the_guest_lies": "in the site", "formation_energy_eV": {"rev-vdW-DF2": 0.81, "RPBE": 1.43, "BEEF-vdW": 1.07, "r²SCAN+rVV10": 1.0, "range": "0.62 eV, 58% of their mean size", "signs": "agree"}, "in_rev-vdW-DF2": {"move_off_the_site_Å": 0.06, "height_over_the_clean_face's_outermost_atoms_Å": -4.97, "nearest_neighbours_Å": {"Ni": [2.21, 2.32, 2.32, 2.33, 2.35, 2.36]}, "bader_charge_e": -0.55, "largest_move_of_a_film_atom_Å": 0.08, "it_and_its_neighbours_Å": "S 0.00 0.00 -4.97; Ni 0.01 2.21 -4.97; Ni 0.27 -1.63 -3.35; Ni -2.20 0.76 -4.97; Ni 0.26 -1.64 -6.61; Ni 1.52 0.70 -6.63; Ni 1.52 0.70 -3.31"}}], "doubts": ["Some of these results are doubtful; see the notes after them."], "notes_on_the_results": {"doubts": ["The state at 1.6 Å isn't the lowest that was found. A structure with the guest over 2.4 Å from the site lies 0.33 eV lower, in rev-vdW-DF2 on the structures' mesh, and such structures weren't sought for themselves."]}, "run_times": ["rev-vdW-DF2 single points on a crystal at several volumes in VASP, 2 runs (2 to 8 atoms): 395 to 1,259 s each on 16 vCPUs (AMD EPYC).", "RPBE single points on a crystal at several volumes in VASP, 2 runs (2 to 8 atoms): 23 to 200 s each on 16 vCPUs (AMD EPYC).", "BEEF-vdW single points on a crystal at several volumes in VASP, 2 runs (2 to 8 atoms): 395 to 592 s each on 16 vCPUs (AMD EPYC).", "r²SCAN+rVV10 single points on a crystal at several volumes in VASP, 2 runs (2 to 8 atoms): 367 to 719 s each on 16 vCPUs (AMD EPYC).", "a search with the learned potential PET-MAD, 5 runs (56 atoms): 44 to 61 s each on 16 vCPUs (AMD EPYC, Intel Xeon).", "rev-vdW-DF2 relaxation of a slab in VASP, with the learned potential PET-MAD choosing the steps, 7 runs (56 atoms): 354 to 562 s each on 16 vCPUs (AMD EPYC, Intel Xeon).", "rev-vdW-DF2 single point on a slab in VASP, with Bader's charges by critic2, 5 runs (56 atoms): 396 to 649 s each on 16 vCPUs (AMD EPYC).", "RPBE, BEEF-vdW and r²SCAN+rVV10 single points on a slab in VASP, 5 runs (56 atoms): 1,757 to 2,496 s each on 16 vCPUs (AMD EPYC, Intel Xeon).", "rev-vdW-DF2 test for spin in VASP, 5 runs (56 atoms): 1,442 to 7,772 s each on 16 vCPUs (AMD EPYC, Intel Xeon).", "rev-vdW-DF2 relaxation of a molecule, and its single points in four functionals, in VASP, 2 runs (2 to 3 atoms): 132 to 206 s each on 16 vCPUs (AMD EPYC)."]}